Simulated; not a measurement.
{"formula": "MgPdTe", "space_group": "Pnma", "property": "electric field gradients and quadrupole couplings", "method": {"name": "r²SCAN", "program": "our DFT code", "known_error": "In our tests on 74 crystals, 83 quadrupole couplings of various elements lay typically 10% from the measured ones, and within 25% four times in five, though small ones can be far off."}, "notes": ["The gradients are for atoms at rest. Vzz is the tensor's principal value of largest size. A coupling is the size of eQVzz/h, for the isotope's tabulated quadrupole moment Q (Stone, IAEA, INDC(NDS)-0833, 2021).", "Spin–orbit coupling is left out, which can move the gradients at and beside Te. In our tests it moved some heavy elements' by next to nothing, and Bi's in Bi₂Se₃ by over half.", "The gradient at Pd is what is left of large parts that cancel. In our repeats of gradients over 0.3 × 10²¹ V/m² that passed our other checks, our DFT code's and VASP's sizes differed by over a quarter at 3 of 36 sites of Pd and 12 of 55 of Pt."], "caution": "Some of these results are doubtful; see the notes after them.", "values": {"sites": {"Mg": {"Vzz_1e21_V_per_m2": -1.8, "asymmetry": 0.48, "Vzz_axis": "towards a neighbouring Pd", "isotope": "25Mg", "quadrupole_coupling_size_MHz": 8.65, "highest_NQR_line_MHz": 2.49}, "Pd": {"Vzz_1e21_V_per_m2": -3.97, "asymmetry": 0.63, "isotope": "105Pd", "quadrupole_coupling_size_MHz": 63.4, "highest_NQR_line_MHz": 17.8}, "Te": {"Vzz_1e21_V_per_m2": 24.1, "asymmetry": 0.79}}}, "structure": {"cell": {"a": 9.044, "b": 4.411, "c": 6.426}, "sites": [["Mg", "4c", 0.1342, 0.25, 0.2563], ["Pd", "4c", 0.3912, 0.25, 0.4788], ["Te", "4c", 0.1301, 0.25, 0.716]], "relaxed_in": "r²SCAN", "starting_structure": "a calculated one from the Alexandria database"}, "ground_state": {"method": "r²SCAN", "program": "our DFT code", "energy_above_hull_meV_per_atom": 97, "magnetic_order": "none"}, "notes_on_the_results": {"notes": ["At Pd and Te, a coarser mesh of k-points may change the gradient by up to a quarter, or by 0.04 × 10²¹ V/m² where it is small.", "The remaining notes are on the crystal's structure and ground state.", "Another structure of this formula, one from OQMD in space group F-43m, lies 59 meV per atom below the crystal.", "The ground state's bands, in r²SCAN, touch or overlap only slightly, and that functional can close a real gap."]}, "run_times": {"this_property": ["Our DFT code, r²SCAN single point with electric field gradients, 2 runs (12 atoms): 16 s (700 k-points) and 19 s (360 k-points) on 16 vCPUs (Intel Xeon)."]}}